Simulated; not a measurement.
{"formula": "C22H24O4S2", "space_group": "P-1", "property": "Bader charges", "method": {"name": "r²SCAN+rVV10, with Bader's analysis of the density", "program": "our DFT code", "known_error": "In our tests on over 100 crystals, our DFT code's and VASP's mean charges of an element differed by 0.01 e in the median, and by about 0.3 e at most, in perchlorates, where our DFT code's match a calculation with all the electrons."}, "notes": ["Sites are numbered by element in the order of the structure's list, and are given only where an element's atoms differ by 0.05 e or more.", "A Bader charge is not an oxidation state: in a salt it's usually smaller, and in an alloy it also counts how the atoms share the space.", "Our own script averages the atoms' charges, and gives any maximum of the density on a bond between two like atoms of a non-metal or metalloid to those atoms.", "The remaining notes are on the crystal's structure and ground state.", "In a crystal of molecules, the gap in r²SCAN+rVV10 was typically 35 to 45% narrower than by G₀W₀ in our tests."], "values": {"mean_charges_e": {"C": 0.15, "H": 0.06, "O": -1.19, "S": -0.01}, "charges_of_unlike_sites_e": {"C1": -0.02, "C2": -0.03, "C3": -0.03, "C4": 1.62, "C5": -0.03, "C6": -0.14, "C7": 0.41, "C8": -0.02, "C9": -0.04, "C10": -0.02, "C11": -0.09, "H1": 0.05, "H2": 0.07, "H3": 0.07, "H4": 0.04, "H5": 0.08, "H6": 0.06, "H7": 0.05, "H8": 0.04, "H9": 0.08, "H10": 0.05, "H11": 0.11, "H12": 0.06, "O1": -1.15, "O2": -1.24}, "mean_basin_volumes_Å3": {"C": 9.7, "H": 6.4, "O": 16.9, "S": 25.0}}, "structure": {"cell": {"a": 7.557, "b": 7.944, "c": 9.429, "alpha": 87.23, "beta": 89.52, "gamma": 61.81}, "sites": [["C", "2i", 0.005, 0.1878, 0.1424], ["C", "2i", 0.0237, 0.8528, 0.7164], ["C", "2i", 0.122, 0.1115, 0.3856], ["C", "2i", 0.1618, 0.7628, 0.9598], ["C", "2i", 0.1835, 0.1887, 0.1042], ["C", "2i", 0.2159, 0.3529, 0.703], ["C", "2i", 0.2802, 0.6688, 0.194], ["C", "2i", 0.3009, 0.113, 0.3488], ["C", "2i", 0.3297, 0.1523, 0.2066], ["C", "2i", 0.4547, 0.0813, 0.4584], ["C", "2i", 0.4896, 0.2493, 0.4772], ["H", "2i", 0.0958, 0.0867, 0.4961], ["H", "2i", 0.0685, 0.4589, 0.737], ["H", "2i", 0.1636, 0.8512, 0.6881], ["H", "2i", 0.2099, 0.2214, 0.6833], ["H", "2i", 0.2072, 0.2187, -0.0055], ["H", "2i", 0.2202, 0.6464, 0.2942], ["H", "2i", 0.32, 0.7835, 0.2], ["H", "2i", 0.3274, 0.325, 0.7862], ["H", "2i", 0.4109, 0.538, 0.1639], ["H", "2i", 0.3828, 0.7846, 0.4532], ["H", "2i", 0.4671, 0.1546, 0.1757], ["H", "2i", 0.4846, 0.6945, 0.6245], ["O", "2i", 0.1201, 0.7231, 0.0915], ["O", "2i", 0.3216, 0.7557, 0.9283], ["S", "2i", 0.267, 0.4533, 0.5423]], "relaxed_in": "r²SCAN+rVV10", "starting_structure": "a measured one from the Crystallography Open Database"}, "ground_state": {"method": "r²SCAN+rVV10", "program": "our DFT code", "energy_above_hull_meV_per_atom": 168, "magnetic_order": "none"}, "notes_on_the_results": {"notes": ["The basins leave out 2% of the cell, where the density is under 0.001 electrons per bohr³.", "The remaining notes are on the crystal's structure and ground state.", "Its volume ends 5% smaller than in the measured structure from which it began. The calculation leaves out thermal and zero-point expansion."]}, "run_times": {"this_property": ["Our DFT code, r²SCAN+rVV10 single point with Bader charges (52 atoms, 80 k-points): 31 s on 16 vCPUs (Intel Xeon)."]}}